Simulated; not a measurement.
{"formula": "La6FeAl2", "space_group": "P-62m", "property": "altermagnetism and spin splitting", "method": {"name": "r²SCAN", "program": "dft", "known_error": "Its classing of a given order agreed with a second analysis for all 137 antiferromagnets in our tests, so it is as sure as the calculated order and structure."}, "notes": ["The remaining notes are on the crystal's structure and ground state.", "r²SCAN puts the magnetic metals Cr, Fe and Co too low in energy beside many of their compounds, so one that has been made can seem unstable, most of all where that element is among its competing phases.", "r²SCAN can give a metal moments that are too large, or that the real one lacks, and can choose the wrong order."], "caution": "The crystal's structure or ground state is in some doubt; see the notes after the results.", "values": {"is_altermagnet": false, "largest_spin_moment_within_a_sphere_μB": 2.67}, "structure": {"cell": {"a": 8.27, "c": 4.639}, "sites": [["La", "3f", 0.419, 0, 0], ["La", "3g", 0.7674, 0, 0.5], ["Fe", "1a", 0, 0, 0], ["Al", "2d", "1/3", "2/3", 0.5]], "relaxed_in": "r²SCAN", "starting_structure": "a calculated one from the Alexandria database"}, "ground_state": {"method": "r²SCAN", "program": "dft", "energy_above_hull_meV_per_atom": 94, "magnetic_order": "antiferromagnetic"}, "notes_on_the_results": {"notes": ["In the calculated order, spins are opposed in all of the Fe–Fe pairs at 4.64 Å. The real crystal's pattern can be another.", "It isn't an altermagnet, since a translation takes one spin's atoms to the other's, which makes the two spins' bands the same at every k-point. None of the orders that were searched is one.", "The remaining notes are on the crystal's structure and ground state.", "The crystal's relaxation moved far from the starting structure.", "In its magnetic order, a distortion shifts atoms by up to 0.03 Å, which is averaged out in the structure that is given."]}}